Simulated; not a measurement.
{"formula": "Ni3Cu", "space_group": "Pm-3m", "property": "magnetic ground state among collinear orders", "method": {"name": "r²SCAN", "program": "dft", "known_error": "On metals of V to Ni other than oxides and halides in our tests, it told rightly whether a magnet has a net moment or is an antiferromagnet in 82 of 96, made strong magnets' net moments 14% too large on average, and gave moments to 13 of 22 that have no magnetic order. Its competing phases and elements may have used one too. Put on one zero, their energies agreed within 0.13 meV per atom in nine of ten, but about one magnetic run in fifty ended in another state."}, "notes": ["The moments are spins alone, and a site's is that within a sphere whose radius is about 0.4 of its atom's shortest bond.", "Moments that are too large can reverse the polarisation's sign, as they do in iron.", "In our tests r²SCAN made most magnetic metals' net moments too large, a few by over half. A weak moment can be several times too large, and even a large one may not be real."], "caution": "Some of these results are doubtful; see the notes after them.", "structure": {"cell": {"a": 3.497}, "sites": [["Ni", "3c", 0, 0.5, 0.5], ["Cu", "1a", 0, 0, 0]], "relaxed_in": "r²SCAN", "starting_structure": "an ordered model of a disordered alloy, made by putting other elements into a structure from the Materials Project or the Crystallography Open Database and relaxing it with the learned potential PET-OMat"}, "values": {"magnetic_order": "ferromagnetic", "kind_of_order_is_decided_in_this_method": true, "net_moment_μB_per_formula_unit": 1.71, "magnetisation_T": 0.47, "site_moments_μB": {"Ni": 0.62}, "spin_polarisation_at_fermi_level_percent": -62, "list_of_orders": [{"order": "parallel spins", "energy_meV_per_magnetic_atom": 0}, {"order": "spins opposed in 1/4 of the Ni–Ni pairs at 2.47 Å and half at 3.50 Å", "energy_meV_per_magnetic_atom": 35}, {"order": "spins opposed in 1/3 of the Ni–Ni pairs at 2.47 Å and 1/3 at 3.50 Å (0.4 μB on Ni)", "energy_meV_per_magnetic_atom": 46}, {"order": "spins opposed in 1/3 of the Ni–Ni pairs at 3.50 Å (0.6 μB on only 1/3 of the Ni)", "energy_meV_per_magnetic_atom": 49}]}, "ground_state": {"method": "r²SCAN", "program": "dft", "energy_above_hull_meV_per_atom": 54}, "notes_on_the_results": {"notes": ["By their coarse meshes of k-points, the list's energies can be several meV off.", "The polarisation is averaged over about 0.1 eV, and is negative since it favours the minority spin.", "Another structure of this formula, one from Alexandria in space group R-3m, lies 28 meV per atom below the crystal.", "This is the lowest state found from eight collinear starts. The list's distances and energies, per Ni, are from rougher runs with fewer k-points, on the structure relaxed from parallel spins. With the two compared states relaxed and with the full k-points, the best other state of short period lies 52 meV per Ni higher. An order that turns over less often, as with two layers up and two down, lies closer to parallel spins, at +35 meV per Ni in the rougher runs, but isn't counted as the best other state. The list leaves out further states, from +53 up."]}}